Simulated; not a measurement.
{"formula": "YGa4", "space_group": "Imma", "property": "optical response and colour of a metal", "method": {"name": "r²SCAN", "program": "dft", "known_error": "In our tests on 21 metals, its reflectance near 633 nm missed the measured one by 4 percentage points in the median, but by 19 to 28 in copper, TiN and AuAl₂, and in an earlier test by 38 in VN."}, "notes": ["The spectrum is that of independent particles, without local fields or spin–orbit coupling. The free electrons' damping isn't calculated, but taken as 0.1 eV. The transitions between bands are smeared by 0.1 eV, and their lifetimes, which would smooth peaks and dips, are left out.", "A reflectance is a flat surface's at normal incidence, and the colour is that of its mirror reflection in daylight. They and ε are means over polarisations. The film is free-standing and has that mean ε, and the sunlight is AM1.5G. The sphere is far smaller than the wavelength, and a value for a range is a mean over photon energy.", "The lowest plasmon is taken as the first energy at which ε₁ rises through zero with an ε₂ under 2, or under 5 if that zero is sharp. The strongest peak of energy loss can lie far higher. Over 8 eV ε₁ often grazes zero, so the plasmon can be many eV wide, and another zero could have counted. Its energy hasn't been tested against measurement."], "caution": "The crystal's structure or ground state is in some doubt; see the notes after the results.", "structure": {"cell": {"a": 4.439, "b": 6.281, "c": 13.428}, "sites": [["Y", "4e", 0, 0.25, 0.3851], ["Ga", "4a", 0, 0, 0], ["Ga", "4e", 0, 0.25, 0.6073], ["Ga", "8h", 0, 0.0423, 0.8016]], "relaxed_in": "r²SCAN", "starting_structure": "a calculated one from the Alexandria database"}, "values": {"unscreened_plasma_energy_of_free_electrons_eV": 4.97, "least_unscreened_plasma_energy_over_polarisations_eV": 4.3, "polarisation_of_plasmon_and_onset": "along a", "lowest_plasmon_eV": 14.16, "interband_onset_eV": null, "reflectance_percent": {"450 nm": 71, "550 nm": 73, "633 nm": 73, "650 nm": 73}, "permittivity_at_633_nm": {"ε1": -20, "ε2": 40}, "interband_ε2": {"0.5 eV": 131, "0.75 eV": 69, "1 eV": 58, "1.25 eV": 59, "1.5 eV": 56, "2 eV": 38, "3 eV": 16, "5 eV": 6.9}, "plasmonic_quality_−ε1/ε2_at_633_nm": 0.5, "colour_CIELAB": {"L*": 89, "a*": 0, "b*": 1, "C*": 1}, "sunlight_absorbed_by_an_opaque_piece_percent": 27, "daylight_through_a_10_nm_film_percent": 11, "width_of_hyperbolic_range_eV": 0.0, "absorption_of_a_small_sphere_in_water_um2_per_um3": {"400 to 700 nm": 8.5, "700 to 1350 nm": 2.5}, "mean_interband_ε2_from_800_to_2500_nm": 68}, "ground_state": {"method": "r²SCAN", "program": "dft", "energy_above_hull_meV_per_atom": 41, "magnetic_order": "none"}, "notes_on_the_results": {"notes": ["The free electrons' plasma energy is 4.97 eV (6.0 along a, 4.4 along b and 4.3 along c). The plasmon is given for light polarised along a, where the crystal conducts best. With the transitions between bands, the lowest plasmon lies at 14.16 eV, where that polarisation's ε₁ rises through zero and ε₂, with the free electrons' part, is 0.11.", "For light polarised along a, the ε₂ of the transitions between bands is already over 1 at 0.3 eV, the lowest energy that is looked at, so no onset is given. A clear window, in which it stays under 1 just above the plasmon, is looked for only where the plasmon lies under 5 eV.", "At 633 nm, depending on the polarisation, it reflects 77% along a, 68% along b and 75% along c, a contrast of 9 points.", "The absorption of a small sphere of it in water has no strong, clear peak between 0.5 and 5 eV, but rises to 61 μm² per μm³ by 5 eV. The sphere's plasmon needs ε₁ near −3.5 and a small ε₂.", "From 0.85 eV to 1.31 eV, ε₁ is negative for one polarisation and positive for another. But to count as hyperbolic it has to be larger in size than ε₂ in both, and no such range is 0.05 eV wide. Within that stretch it comes nearest at 1.16 eV, where ε is −25 + 56i along a, 2.5 + 46i along b and 11 + 71i along c.", "The remaining notes are on the crystal's structure and ground state.", "Another structure of this formula, one built by analogy with a form of CaYGa₃, in space group P2_1/m, lies 39 meV per atom below the crystal."]}, "run_times": {"this_property": ["r²SCAN single point with independent-particle optics (10 atoms, 320 k-points, 160-point k-mesh for the optics, 130 bands, k·p interpolation between the k-points): 1.9 min on 4 vCPUs (AMD EPYC)."]}}